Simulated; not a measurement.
{"formula": "Ba3Fe2ZrO8", "space_group": "P-3m1", "property": "electric field gradients and quadrupole couplings", "method": {"name": "r²SCAN+U (U = 2.5 eV on Fe)", "program": "dft", "known_error": "In our tests on 74 crystals, none a known magnet or with a U, 83 quadrupole couplings lay typically 10% from the measured ones, but small ones can be far off, and in four salts with nearly degenerate d orbitals Fe's Mössbauer splittings were mostly 1.6 to 3 times too large."}, "notes": ["The gradients are for atoms at rest. Vzz is the tensor's principal value of largest size. A coupling is the size of eQVzz/h, for the isotope's tabulated quadrupole moment Q (Stone, IAEA, INDC(NDS)-0833, 2021). A site's number counts its element's sites in the structure's order.", "The gradients are those of the magnetic state, whose order, uneven filling of the orbitals or slight distortion can give a site a gradient or an asymmetry that the structure's symmetry forbids. Where it makes a site's atoms differ, the largest is given. An NQR line leaves out the hyperfine field of that order, which would split it.", "The remaining notes are on the crystal's structure and ground state.", "In our tests on oxides, the gap in r²SCAN with a U missed measured ones by 0.5 eV on average, and was about as often too wide as too narrow.", "r²SCAN+U can choose the wrong magnetic order, or give one to a crystal that really has none."], "values": {"sites": {"Ba1": {"Vzz_1e21_V_per_m2": -10.4, "asymmetry": 0.0, "isotope": "137Ba", "quadrupole_coupling_size_MHz": 59.4, "highest_NQR_line_MHz": 29.7}, "Ba2": {"Vzz_1e21_V_per_m2": -8.86, "asymmetry": 0.0, "isotope": "137Ba", "quadrupole_coupling_size_MHz": 50.6, "highest_NQR_line_MHz": 25.3}, "Fe": {"Vzz_1e21_V_per_m2": -9.61, "asymmetry": 0.0}, "Zr": {"Vzz_1e21_V_per_m2": -3.8, "asymmetry": 0.0, "isotope": "91Zr", "quadrupole_coupling_size_MHz": 16.2, "highest_NQR_line_MHz": 4.85}, "O1": {"Vzz_1e21_V_per_m2": 0.155, "asymmetry": 0.0, "Vzz_axis": "along c (towards a neighbouring Fe)", "isotope": "17O", "quadrupole_coupling_size_MHz": 0.096, "highest_NQR_line_MHz": 0.029}, "O2": {"Vzz_1e21_V_per_m2": 1.92, "asymmetry": 0.18, "Vzz_axis": "towards a neighbouring Zr", "isotope": "17O", "quadrupole_coupling_size_MHz": 1.19, "highest_NQR_line_MHz": 0.353}}}, "structure": {"cell": {"a": 5.882, "c": 7.485}, "sites": [["Ba", "1a", 0, 0, 0], ["Ba", "2d", "1/3", "2/3", 0.341], ["Fe", "2d", "1/3", "2/3", 0.7795], ["Zr", "1b", 0, 0, 0.5], ["O", "2d", "1/3", "2/3", 0.0184], ["O", "6i", 0.1642, 0.8358, 0.6689]], "relaxed_in": "r²SCAN+U (U = 2.5 eV on Fe)", "starting_structure": "a calculated one from the Alexandria database"}, "ground_state": {"method": "r²SCAN+U", "program": "dft", "energy_above_hull_meV_per_atom": 62, "magnetic_order": "antiferromagnetic"}, "notes_on_the_results": {"notes": ["By Löwdin's projections, O1's p orbital along the axis of Vzz holds 1.65 electrons, and the two across it 1.70 each on average; O2's p orbital along the axis of Vzz holds 1.66 electrons, and the two across it 1.70 each on average. These counts move charge from anions to cations, so they compare only between sites with like neighbours, and to about 0.03 electron. In our tests an imbalance of under 0.2 electron followed the gradient poorly."]}, "run_times": {"this_property": ["r²SCAN+U single point with electric field gradients (14 atoms, 240 k-points, spin-polarised): 21 s on 16 vCPUs (AMD EPYC).", "r²SCAN+U single point (14 atoms, 240 k-points, spin-polarised): 24 s on 16 vCPUs (AMD EPYC).", "Together these used 12 vCPU-minutes."]}}